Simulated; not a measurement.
{"formula": "Al4CON2", "space_group": "I-42m", "property": "infrared spectrum", "method": {"name": "r²SCAN, from the harmonic vibrations at Γ and the Born charges", "program": "dft", "known_error": "In our tests of r²SCAN on 200 measured infrared and Raman lines of 41 crystals, half of the frequencies were within 1.6% and nine in ten within 7%, soft ones worst, but no intensity was compared with a measurement."}, "notes": ["By symmetry, the optical modes are 2A1 + 2B1, seen in Raman spectra alone; 4B2 + 6E, seen in both Raman and infrared spectra; and A2, seen in neither.", "Only a few kinds of bond are examined in naming a mode's motion, so it may also stretch others.", "The lines are at their harmonic, transverse frequencies. Stability away from Γ wasn't calculated. Intensities are areas, averaged over directions and for a mole of the formula as it's written. A relative one has the largest as 100, and is null where symmetry forbids the line. Brackets give the direction of the field that is absorbed. Only the main shares of the kinetic energy are given.", "The remaining notes are on the crystal's structure and ground state.", "The gap in r²SCAN is typically 20 to 30% too narrow, by our tests."], "structure": {"cell": {"a": 4.391, "c": 8.96}, "sites": [["Al", "8i", 0.2441, 0.2441, 0.1277], ["C", "2a", 0, 0, 0], ["O", "2b", 0, 0, 0.5], ["N", "4d", 0, 0.5, 0.25]], "relaxed_in": "r²SCAN", "starting_structure": "a calculated one from the Alexandria database"}, "values": {"infrared_active_lines": 10, "strongest_line_cm-1": 647, "its_intensity_km_per_mol": 3155, "total_intensity_km_per_mol": 8404, "highest_polar_longitudinal_frequency_cm-1": 945, "lines": [{"frequency_cm-1": 316, "symmetry": "E (⊥ c)", "relative_intensity": 0, "raman_active": true, "kinetic_energy": "Al 89%"}, {"frequency_cm-1": 347, "symmetry": "E (⊥ c)", "relative_intensity": 5, "raman_active": true, "kinetic_energy": "Al 84%"}, {"frequency_cm-1": 393, "symmetry": "B2 (∥ c)", "relative_intensity": 6, "raman_active": true, "kinetic_energy": "Al 91%"}, {"frequency_cm-1": 404, "symmetry": "B1", "relative_intensity": null, "raman_active": true, "kinetic_energy": "Al 83%, N 17%"}, {"frequency_cm-1": 449, "symmetry": "B2 (∥ c)", "relative_intensity": 15, "raman_active": true, "kinetic_energy": "O 87%"}, {"frequency_cm-1": 477, "symmetry": "E (⊥ c)", "relative_intensity": 34, "raman_active": true, "kinetic_energy": "O 86%"}, {"frequency_cm-1": 478, "symmetry": "A1", "relative_intensity": null, "raman_active": true, "kinetic_energy": "Al 100%"}, {"frequency_cm-1": 498, "symmetry": "A2", "relative_intensity": null, "raman_active": false, "kinetic_energy": "Al 100%"}, {"frequency_cm-1": 589, "symmetry": "A1", "relative_intensity": null, "raman_active": true, "kinetic_energy": "Al 100%"}, {"frequency_cm-1": 647, "symmetry": "E (⊥ c)", "relative_intensity": 100, "raman_active": true, "kinetic_energy": "N 74%, Al 26%", "motion": "stretches Al–N"}, {"frequency_cm-1": 655, "symmetry": "B1", "relative_intensity": null, "raman_active": true, "kinetic_energy": "N 83%, Al 17%", "motion": "stretches Al–N"}, {"frequency_cm-1": 673, "symmetry": "E (⊥ c)", "relative_intensity": 2, "raman_active": true, "kinetic_energy": "N 91%", "motion": "stretches Al–N"}, {"frequency_cm-1": 680, "symmetry": "B2 (∥ c)", "relative_intensity": 48, "raman_active": true, "kinetic_energy": "N 79%, Al 19%", "motion": "stretches Al–N"}, {"frequency_cm-1": 797, "symmetry": "E (⊥ c)", "relative_intensity": 36, "raman_active": true, "kinetic_energy": "C 75%, Al 19%", "motion": "stretches Al–C"}, {"frequency_cm-1": 838, "symmetry": "B2 (∥ c)", "relative_intensity": 20, "raman_active": true, "kinetic_energy": "C 83%", "motion": "stretches Al–C"}]}, "ground_state": {"method": "r²SCAN", "program": "dft", "energy_above_hull_meV_per_atom": 72, "magnetic_order": "none"}, "notes_on_the_results": {"notes": ["The Born charges, as means over directions and each element's atoms, are 2.56 for Al, −2.54 for C, −2.50 for O and −2.60 for N."]}, "run_times": {"this_property": ["r²SCAN DFPT Γ-point phonons, permittivity and Born charges with their ground state (8 atoms, 128 k-points, further k-points of its own for the field's response): 17 s on 4 vCPUs (AMD EPYC)."]}}